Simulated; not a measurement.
{"material": "amorphous Si₅₆Al₂₅Ta₁₉ oxynitride with 29% N", "family": "silicate, aluminate and oxynitride glasses", "design": {"Al": 25, "Mg": 0, "Sr": 0, "La": 0, "Y": 0, "Sc": 0, "Ta": 19, "Ti": 0, "nitrogen": 29}, "nominal_atomic_percent": {"Si": 20.58, "Al": 9.19, "Ta": 6.98, "O": 44.9, "N": 18.34}, "method": "A learned potential (a NEP fitted to r²SCAN) cooled 16 melts of about 400 atoms from 3828 K at 7 K/ps in LAMMPS. Anions were kept from pairing in the melts, and any percentage of N in the name is of the anions. The densities and neighbours are the potential's, at 300 K, over the 16 that stayed amorphous. The mean coordination counts the anions around a cation, which lie within 2.4 Å of Al, 2.1 Å of Si and 2.6 Å of Ta, or 0.1 Å more for nitrogen. The neighbours are counted in the same way. The rest are means over small cells, which the potential quenched faster. r²SCAN in the DFT code relaxed the atoms without spin, in a cell whose volume the potential had set, and HSE06 was run on the result. A gap lies between a cell's highest filled and lowest empty levels at Γ, so tail and defect states count. The formation energy is from the elements' crystals and O₂ and N₂ molecules, with no correction. The quench is many orders of magnitude faster than any real melt's, and the glass has no hydrogen or pores, so a deposited film may be denser or lighter. This composition may crystallise, unmix or lose nitrogen when it is really melted.", "check_against_measurements": {"summary": "This method's density was compared with 56 measurements on bulk silicate, aluminate and oxynitride glasses, of which 23 were new after the potential's last refit. It was 4% low on average and 11% low at worst, in the only glass with Ta, and a change between two glasses was off by 3.7% (root mean square). Only one glass had Ti, and every one with nitrogen also had Mg, Sr, Sc, Y or La. The number density is the same quantity over the known mean mass, so it has the same errors. No deposited film was compared, and nor was any gap, formation energy or coordination number.", "properties": {"density": {"bar": "met", "least_change_taken_as_resolved": "8%"}, "number density": {"bar": "met", "least_change_taken_as_resolved": "8%"}}}, "density_g_per_cm3": {"mean": 3.786, "standard_error": 0.018}, "atoms_per_nm3": {"mean": 74.387, "standard_error": 0.343}, "mean_coordination": {"mean": 4.25, "standard_error": 0.01}, "formation_energy_ev_per_atom": {"mean": -2.329, "standard_error": 0.01}, "r2scan_gap_ev": {"mean": 2.852, "standard_error": 0.198}, "hse06_gap_ev": {"mean": 3.816, "standard_error": 0.196}, "each_glass_density_g_per_cm3": [3.849, 3.874, 3.905, 3.837, 3.741, 3.742, 3.842, 3.85, 3.696, 3.77, 3.711, 3.756, 3.749, 3.641, 3.811, 3.806], "neighbours": {"Al": {"O": {"number": 3.036, "distance_angstrom": 1.816}, "N": {"number": 1.184, "distance_angstrom": 1.893}}, "Si": {"O": {"number": 2.541, "distance_angstrom": 1.639}, "N": {"number": 1.459, "distance_angstrom": 1.727}}, "Ta": {"O": {"number": 2.955, "distance_angstrom": 1.992}, "N": {"number": 2.074, "distance_angstrom": 2.022}}}, "small_cells": {"asked": 6, "relaxed": 6, "with_hse06": 6, "whose_relaxation_ended_early": 0, "with_crystalline_order": 0}, "run_times": ["a learned potential's quench at 7 K/ps in LAMMPS, 4 melts to a run, 4 runs (400 atoms): 2,966 to 3,001 s each on 4 vCPUs (AMD EPYC).", "a learned potential's quench of 6 small cells in LAMMPS (82 atoms): 177 s on 4 vCPUs (AMD EPYC).", "r²SCAN relaxation, 6 runs (79 to 82 atoms): 32 to 54 s each on 16 vCPUs (Intel Xeon).", "r²SCAN single point, 6 runs (79 to 82 atoms): 8 to 11 s each on 16 vCPUs (Intel Xeon).", "HSE06 single point, 6 runs (79 to 82 atoms): 16 to 26 s each on 16 vCPUs (Intel Xeon)."]}